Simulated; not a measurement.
{"formula": "RbInOSe", "space_group": "Pmc2_1", "property": "refractive index and optical absorption", "method": {"name": "r²SCAN+rVV10 by independent particles, moved to HSE06's gap, without excitons, local fields, phonons or spin–orbit coupling", "program": "dft", "known_error": "In our tests on 54 crystals with direct gaps over 1.2 eV, it missed the refractive index measured below the gap by 3% on average, while Abbe numbers were about a quarter too high, and absorption near the edge was often only half the measured."}, "notes": ["The onsets share the error of HSE06's gap. In our tests on 150 semiconductors to which it gave 1 to 4 eV, HSE06 missed the measured gap by 0.3 eV on average, and was up to about 1 eV too narrow in ionic ones.", "The remaining notes are on the crystal's structure and ground state.", "The gap of an oxide of Zn, Cd, In or tetravalent Sn in r²SCAN+rVV10 is often half the real one."], "structure": {"cell": {"a": 4.123, "b": 8.341, "c": 6.607}, "sites": [["Rb", "2a", 0, 0.2149, 0], ["In", "2b", 0.5, 0.3853, 0.4344], ["O", "2b", 0.5, 0.4213, 0.1243], ["Se", "2a", 0, 0.2018, 0.5026]], "relaxed_in": "r²SCAN+rVV10", "starting_structure": "a calculated one from the Open Quantum Materials Database"}, "values": {"refractive_index_at_long_wavelengths": 1.97, "electronic_permittivity": 3.88, "refractive_index_at_589_nm": 2.08, "refractive_index_at_589_nm_by_polarisation": {"along a": 2.23, "along b": 2.03, "along c": 1.96}, "birefringence_at_long_wavelengths": 0.205, "birefringence_at_589_nm": 0.274, "abbe_number": null, "onset_of_direct_absorption_at_1_per_μm_eV": 2.84, "onset_above_band_gap_eV": 0.28, "onset_of_direct_absorption_at_10_per_μm_eV": 3.46, "direct_absorption_at_589_nm_per_μm": 0, "efficiency_of_an_ideal_solar_cell_0.5_μm_thick_by_direct_absorption_percent": 6.1}, "ground_state": {"method": "r²SCAN+rVV10", "program": "dft", "energy_above_hull_meV_per_atom": 151, "magnetic_order": "none"}, "notes_on_the_results": {"notes": ["Every transition is moved up by 0.69 eV, which makes the least direct gap 2.75 eV, as in HSE06. The band gap in HSE06 is 2.56 eV, and without phonons nothing is absorbed between the two.", "The transition across r²SCAN+rVV10's least direct gap, at Γ, is allowed: its Kane energy 2|p|²/m is 1.01 eV, as a mean over polarisations (0.00 along a, 0.00 along b and 3.0 along c). Another strong transition lies only 0.09 eV higher, and isn't counted.", "Some polarisation reaches 1 per μm at 2.77 eV, and at 3.03 eV all of them do, a spread of 0.26 eV. By axis, it is first reached at 2.84 eV along a, 3.03 eV along b and 2.77 eV along c.", "Up to 10 eV, the mean ε₂, smoothed by 0.1 eV, has peaks of 3.2 at 4.8 eV, 4.6 at 6.6 eV and 3.5 at 8.8 eV.", "The mean index rises by 0.1093 from 656 to 486 nm, for an Abbe number of 9.9, which doesn't count, since the crystal absorbs at or near those wavelengths.", "Sunlight (AM1.5G) offers 5.5 mA/cm² above the band gap of 2.56 eV, of which a film 500 nm thick on a mirror, with no reflection at its front, absorbs 3.0 by direct transitions. With only the radiative loss of a perfect absorber with that gap, a film's efficiency would be 6.1%."]}, "run_times": {"this_property": ["HSE06 single point with band energies (8 atoms, 54 k-points, bands at 5 k-points): 52 s on 16 vCPUs (Intel Xeon).", "r²SCAN+rVV10 single point with independent-particle optics (8 atoms, 90 k-points, 45-point k-mesh for the optics, 85 bands, k·p interpolation between the k-points): 36 s on 4 vCPUs (Intel Xeon).", "r²SCAN+rVV10 single point with independent-particle optics (8 atoms, 90 k-points, 1 k-point for the optics, 16 empty bands): 24 s on 4 vCPUs (Intel Xeon).", "Together these used 18 vCPU-minutes."]}}